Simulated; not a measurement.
{"compound": "Zr(C6H6NO)2(OiPr)2", "formula": "C18H26N2O4Zr", "g_per_mol": 425.6, "ligands_with_charges_guessed_from_their_bond_lengths": {"C6H6NO": "Cc1cccc([O-])n1, bound by 1 N and 1 O in the start", "OiPr": "CC(C)[O-], bound by 1 O in the start"}, "crystal": "This packing is hypothetical. The start is the measured structure of Ti(C6H6NO)2(OiPr)2 (at 100 K, Gilmour et al., 2015, doi:10.1039/c5dt01162k; COD 7035132), with its Ti replaced by Zr. A real crystal of the compound, if there is one, may pack or join in another way, which would probably make it less volatile. As it's used here, it's in P2_1/c and is made of molecules, with 8 C18H26N2O4Zr in a primitive cell.", "method": "Plane-wave PAW DFT in VASP 6.6.1, at 520 eV, without spin–orbit coupling. rev-vdW-DF2 relaxed the crystal, with its cell and in its starting symmetry unless a mode at Γ proved clearly unstable, and the free molecule. r²SCAN-D4, r²SCAN+rVV10 and, in all but the dearest crystals, PBE0-D4 are single points on those structures. The compound is taken to stay this crystal and to evaporate whole: melting, other crystal forms, the loss of a ligand and decomposition weren't calculated, so a value doesn't show that it can be sublimed. Each molecule is in a cube that keeps it over 9 Å from its images, with a dipole correction. The crystal's k-mesh is 2×2×1 for its energies, in a primitive cell of 11.7×13.4×26.6 Å, and repeats over at least 10.5 Å for its relaxation. PBE0's exact exchange is cut off at 7 Å in both phases. No larger or smaller molecule was tried in the vapour. Its vibrations weren't calculated, so it has no vapour pressure, and the crystal's stability is untested.", "known_errors": ["In a check against measurements, rev-vdW-DF2 met our marks for enthalpies and temperatures, but missed our mark for changes between like compounds. They're mostly halides, carbonyls, cyclopentadienyls and β-diketonates, with no amide or alkoxide. Some vibrations, single points and gases' shapes were redone after its first scores.", "On 69 measured crystals the enthalpy's mean error was 13% in rev-vdW-DF2, 13% in r²SCAN-D4, 19% in r²SCAN+rVV10 and 11% in PBE0-D4, with biases of +8%, +3%, +17% and +3%. Part of that is the measurements', as two of one compound differ by 13% on average, in the 39 that have several. In rev-vdW-DF2 the change between 92 like pairs was off by 14 kJ/mol (81% of its mean size), with the right sign in 40 of the 53 changes of 10 kJ/mol or more.", "On 29, the kelvins at which a measured pressure is reached were off by 8%, 12%, 8% and 12%, in that order of methods, and the pressures by a mean 1.0, 1.6, 1.0 and 1.7 powers of ten. For the 16 metal-organics, hypothetical packings included, log10 of the calculated pressure over the measured one averaged +1.2, +1.9, +0.1 and +2.4, and 9 M(acac)3's entropies of sublimation were 12 to 20% too high, which r²SCAN+rVV10's high enthalpies offset.", "Hypothetical packings were off by 24% in 25 enthalpies and 15% in 6 temperatures, in rev-vdW-DF2. The worst temperature, ZrBr4's, was off by -44%.", "A second DFT program, our DFT code, repeated 44 early crystals' static energies on the same structures. It differed by a mean 1.5% in r²SCAN+rVV10, but was always lower in rev-vdW-DF2: by 4 to 7% for compounds with carbon, and by up to 18% for halides.", "In small crystals, 680 eV (six tested) or finer grids (five) moved the static energies by 0.6% at most. Another 3 Å on the least vacuum and the mesh's least repeat (eleven) moved them by up to 0.3%, or 2% in SbI3. A larger cell for the vibrations moved six crystals' entropies by up to 1.6%, and their lowest optical modes by up to 7%, but in 39 whose first cell had forces of over 0.04 eV/Å it moved the entropy by up to 6%, and in 17 of those a low mode by 10 to 58%. ", "For a random 30 early molecules of over 35 atoms, a longer search of the gas's shapes, from another seed, gained at most 0.6 kJ/mol (0.3% of the static energy). "], "spin": {"net_unpaired_electrons": "0", "about": "No other spin of the crystal's own molecule was calculated."}, "sublimation": [{"change": "Zr(C6H6NO)2(OiPr)2, crystal → Zr(C6H6NO)2(OiPr)2, gas", "static_energy_kJ_per_mol": {"rev-vdW-DF2": 132.2, "r²SCAN-D4": 121.4, "r²SCAN+rVV10": 138.2, "PBE0-D4": 119.4, "range": "18.8 kJ/mol, 15% of their mean size"}, "enthalpy_at_298_K_kJ_per_mol_guessed_as_2RT_less": {"rev-vdW-DF2": 127.3, "r²SCAN-D4": 116.4, "r²SCAN+rVV10": 133.2, "PBE0-D4": 114.5, "range": "18.7 kJ/mol, 15% of their mean size"}}], "parts_of_the_first_static_energy_kJ_per_mol": {"parting_the_rigid_molecules_in_rev-vdW-DF2": 142.8, "their_relaxing_in_the_gas_in_rev-vdW-DF2": -10.6, "the_D4_term_of_r²SCAN-D4": 77.2, "the_D4_term_of_PBE0-D4": 126.0}, "in_rev-vdW-DF2": {"mean_bonds_Å": {"relaxed_crystal": {"Zr–O": 2.046, "Zr–N": 2.367}, "gas": {"Zr–O": 2.041, "Zr–N": 2.383}}, "crystal": {"density_g_per_cm3": 1.387, "short_contacts_between_molecules_Å": {"O···H": 2.17, "C···H": 2.69, "C···C": 3.26, "Zr···C": 4.18}, "space_group": "P2_1/c", "hall_symbol": "-P 2ybc", "cell_Å_and_degrees": [11.709, 13.399, 26.664, 90.0, 102.91, 90.0], "fractional_sites": "Zr 0.7160 0.2957 0.0283; Zr 0.7493 0.8219 0.2327; O 0.7469 0.1682 0.9983; O 0.5706 0.2712 0.0497; O 0.8603 0.2718 0.0935; O 0.6430 0.3996 0.9684; O 0.8906 0.8015 0.2072; O 0.7589 0.7230 0.2866; O 0.7960 0.9620 0.2704; O 0.6186 0.7608 0.1712; N 0.7723 0.4205 0.0912; N 0.8374 0.3784 0.9810; N 0.6061 0.9208 0.2589; N 0.6700 0.9179 0.1581; C 0.8211 0.5417 0.1576; C 0.9529 0.4523 0.9281; C 0.9088 0.4781 0.1847; C 0.8536 0.5013 0.8998; C 0.7528 0.5108 0.1103; C 0.9426 0.3908 0.9691; C 0.9267 0.3845 0.1655; C 0.7453 0.4886 0.9122; C 0.6579 0.5739 0.0787; C 0.0449 0.3348 0.0004; C 0.8388 0.0086 0.0216; C 0.8136 0.0800 0.9317; C 0.3657 0.2288 0.0342; C 0.4804 0.2881 0.1217; C 0.8356 0.1026 0.9891; C 0.4633 0.2962 0.0633; C 0.8556 0.3576 0.1176; C 0.7398 0.4241 0.9531; C 0.4632 0.0268 0.2818; C 0.5838 0.0142 0.0847; C 0.5487 0.1006 0.2971; C 0.5106 0.9335 0.0656; C 0.4939 0.9372 0.2617; C 0.6635 0.0045 0.1320; C 0.6632 0.0846 0.2929; C 0.5171 0.8444 0.0929; C 0.4069 0.8561 0.2425; C 0.7431 0.0872 0.1564; C 0.0833 0.7590 0.1964; C 0.9192 0.8022 0.1203; C 0.8451 0.5624 0.3103; C 0.8394 0.6954 0.3766; C 0.9737 0.8218 0.1771; C 0.7761 0.6492 0.3257; C 0.6901 0.9913 0.2745; C 0.5998 0.8395 0.1398; H 0.8070 0.6153 0.1726; H 0.0382 0.4621 0.9186; H 0.9647 0.5025 0.2212; H 0.8615 0.5488 0.8675; H 0.9932 0.3329 0.1859; H 0.6654 0.5238 0.8905; H 0.6734 0.5849 0.0397; H 0.6527 0.6468 0.0969; H 0.5716 0.5374 0.0735; H 0.0316 0.3193 0.0392; H 0.1267 0.3771 0.0034; H 0.0558 0.2627 0.9820; H 0.8586 0.0276 0.0629; H 0.9065 0.9566 0.0145; H 0.7535 0.9700 0.0122; H 0.7310 0.0383 0.9188; H 0.8860 0.0350 0.9233; H 0.8071 0.1500 0.9094; H 0.3623 0.2310 0.9926; H 0.2803 0.2528 0.0407; H 0.3809 0.1510 0.0475; H 0.5014 0.2104 0.1341; H 0.4007 0.3105 0.1343; H 0.5530 0.3366 0.1409; H 0.9214 0.1412 0.0011; H 0.4423 0.3748 0.0515; H 0.3734 0.0393 0.2856; H 0.5796 0.0843 0.0635; H 0.5234 0.1703 0.3129; H 0.4468 0.9397 0.0289; H 0.7324 0.1397 0.3048; H 0.4610 0.7804 0.0792; H 0.3920 0.8496 0.2002; H 0.3225 0.8713 0.2525; H 0.4401 0.7834 0.2588; H 0.7050 0.1262 0.1854; H 0.7574 0.1424 0.1280; H 0.8281 0.0570 0.1771; H 0.1200 0.7729 0.2376; H 0.1506 0.7776 0.1748; H 0.0623 0.6789 0.1911; H 0.8966 0.7225 0.1143; H 0.9817 0.8217 0.0966; H 0.8392 0.8470 0.1073; H 0.8003 0.5315 0.2728; H 0.8556 0.5023 0.3391; H 0.9329 0.5884 0.3073; H 0.9303 0.7150 0.3756; H 0.8421 0.6427 0.4086; H 0.7938 0.7635 0.3846; H 0.9972 0.9019 0.1820; H 0.6883 0.6224 0.3290"}, "gas": {"Zr(C6H6NO)2(OiPr)2": {"search": "The learned potential OrbMol-v2 relaxed 32 shaken starts, with any groups turned, and no other isomer tried. DFT relaxed the shape that it has in the crystal's start, and the potential's lowest. The second ended lower, by 0.8 kJ/mol.", "ligand_atoms_at_bonding_distance": "Zr has 2 N and 4 O", "dipole_D": 2.83, "structure_Å": "Zr 0.759 0.332 0.069; O 2.135 -0.369 1.236; O 1.590 1.668 -1.057; O 0.548 -1.364 -1.235; O -0.422 1.580 1.353; N -1.089 0.152 -1.415; N -0.966 -0.590 1.438; C -2.925 -0.060 -2.905; C -2.703 -1.459 2.805; C -2.404 -1.280 -3.361; C -2.960 -0.167 3.288; C -2.239 0.642 -1.915; C -1.689 -1.643 1.865; C -1.224 -1.789 -2.838; C -2.222 0.918 2.839; C -2.725 1.941 -1.344; C -1.358 -2.979 1.270; C 2.153 -1.268 3.465; C 3.265 -2.469 1.526; C 3.537 2.350 -2.286; C 1.221 2.404 -3.316; C 2.912 -1.121 2.148; C 2.047 2.574 -2.044; C -0.575 -1.031 -1.845; C -1.210 0.667 1.892; H -3.853 0.340 -3.312; H -3.284 -2.313 3.153; H -2.935 -1.836 -4.138; H -3.752 -0.015 4.025; H -0.790 -2.732 -3.170; H -2.393 1.935 3.191; H -3.030 1.805 -0.293; H -3.581 2.332 -1.910; H -1.917 2.689 -1.341; H -1.613 -2.994 0.198; H -1.905 -3.787 1.773; H -0.277 -3.175 1.337; H 1.887 -0.280 3.868; H 2.765 -1.799 4.211; H 1.223 -1.838 3.305; H 2.348 -3.045 1.325; H 3.908 -3.055 2.201; H 3.795 -2.326 0.573; H 4.098 2.458 -1.346; H 3.928 3.076 -3.015; H 3.705 1.334 -2.676; H 1.345 1.382 -3.711; H 1.541 3.119 -4.089; H 0.152 2.567 -3.110; H 3.848 -0.556 2.335; H 1.896 3.600 -1.650"}}}, "run_times": ["r²SCAN single point on a molecule, to choose its spin, in VASP (51 atoms): 84 s on 16 vCPUs (AMD EPYC).", "rev-vdW-DF2 relaxation of a crystal and its cell in VASP, 2 runs (408 atoms): 4,741 to 11,005 s each on 32 vCPUs (AMD EPYC, Intel Xeon).", "single points on a crystal, up to r²SCAN+rVV10, in VASP (408 atoms): 2,733 s on 32 vCPUs (AMD EPYC).", "single points on a crystal, up to PBE0, in VASP (408 atoms): 39,725 s on 32 vCPUs (AMD EPYC).", "rev-vdW-DF2 single point on a molecule in its crystal's shape, in VASP, 2 runs (51 atoms): 161 to 308 s each on 16 vCPUs (AMD EPYC).", "a search of a molecule's shapes, with the learned potential OrbMol-v2 (51 atoms): 237 s on 8 vCPUs (AMD EPYC).", "rev-vdW-DF2 relaxation of a molecule in VASP, 2 runs (51 atoms): 1,147 to 3,400 s each on 16 vCPUs (AMD EPYC, Intel Xeon).", "single points on a molecule, up to r²SCAN+rVV10, in VASP (51 atoms): 755 s on 16 vCPUs (AMD EPYC).", "single points on a molecule, up to PBE0, in VASP (51 atoms): 924 s on 16 vCPUs (Intel Xeon)."]}